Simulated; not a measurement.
{"formula": "Y2PtSi2", "space_group": "C2/m", "property": "orbital make-up of the electronic states", "method": {"name": "r²SCAN, with Löwdin's projections of the states", "program": "our DFT code", "known_error": "In our tests on 61 crystals, our DFT code and VASP agreed within 0.05 eV on a centre and 1 point on a share nine times in ten, but another choice of orbitals often changes a share by 10 to 60% of itself, and typically moves a centre by 0.1 eV, or by 0.3 for an early metal's d and 0.7 for a metal's p."}, "notes": ["Our DFT code projects the states on free atoms' orbitals, made orthogonal by Löwdin's method, and our own script averages over energy, so counts and shares are approximate.", "A shell's centre is the mean energy of the middle 80% of its filled states, over all its element's atoms, and its marks are the means around their 10% and 90% points. Its count includes its share of the bonds, so a formally empty shell has one too.", "Energies are from the Fermi level, and states are counted down to −12 eV, or −17 for Y 4d and Si 3p. A shell may have gaps between its marks, so its centre is a mean and needn't be a level. Weight in a distant band can pull a mark far out, and the centre too.", "Densities of states are of both spins, and are converged to about 5%, except beside narrow peaks and in dips. Those at the Fermi level are averaged over about 0.1 eV, so beside a steep edge they take in its tail.", "The rest of the states lies in shells that aren't named, such as most elements' outer s, or in no orbital, as between the atoms. Most metals' empty p shells aren't projected on, so their neighbours' counts and shares take in part of that weight.", "The d shell of Y is wide enough to take in part of the neighbours' states, so its weight in the filled states and at the Fermi level can be too high.", "These states are calculated without spin–orbit coupling, which would split Pt 5d.", "The remaining notes are on the crystal's structure and ground state.", "r²SCAN can give a metal moments that are too large, or that the real one lacks, and can choose the wrong order."], "values": {"filled_shells": {"Y 4d": {"electrons_per_atom": 2.1, "centre_eV": -2.55, "lower_mark_eV": -7.2, "upper_mark_eV": -0.3}, "Pt 5d": {"electrons_per_atom": 8.9, "centre_eV": -4.07, "lower_mark_eV": -5.6, "upper_mark_eV": -2.1}, "Si 3p": {"electrons_per_atom": 3.0, "centre_eV": -3.19, "lower_mark_eV": -6.2, "upper_mark_eV": -1.0}}, "states_at_the_fermi_level_per_eV_per_atom": 0.49, "mean_states_per_eV_per_atom_in_ranges_from_the_fermi_level": {"−1.5 to 0 eV": 0.49, "−0.3 to 0 eV": 0.51, "0 to 0.3 eV": 0.39, "0 to 1.5 eV": 0.45}, "shares_at_the_fermi_level_percent": {"Y 4d": 62, "Si 3p": 18, "Pt 5d": 11, "the rest": 10}, "states_at_the_fermi_level_per_eV_per_atom_of_its_element": {"Y 4d": 0.75, "Pt 5d": 0.26, "Si 3p": 0.22}}, "structure": {"cell": {"a": 10.365, "b": 4.277, "c": 10.233, "beta": 118.26}, "sites": [["Y", "4i", 0.0096, 0, 0.3259], ["Y", "4i", 0.1903, 0, 0.1064], ["Pt", "4i", 0.269, 0, 0.6562], ["Si", "4i", 0.3596, 0, 0.4434], ["Si", "4i", 0.4874, 0, 0.114]], "relaxed_in": "r²SCAN", "starting_structure": "a calculated one from the Open Quantum Materials Database"}, "ground_state": {"method": "r²SCAN", "program": "our DFT code", "energy_above_hull_meV_per_atom": 15, "magnetic_order": "ferromagnetic", "kind_of_order_is_decided_in_this_method": false}, "notes_on_the_results": {"notes": ["Within 1.5 eV of the Fermi level the density of states, per eV and atom and averaged over about 0.1 eV, is highest (0.65) at +0.50 eV. Within 1.5 eV of the Fermi level it is lowest (0.31) at +0.80 eV."]}, "run_times": {"this_property": ["Our DFT code, r²SCAN single point with density of states (10 atoms, 9×9×9 k-mesh, 17×17×17 k-mesh for the density of states, spin-polarised): 3.3 min on 16 vCPUs (AMD EPYC)."]}}